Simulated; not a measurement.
{"formula": "YNi3B2", "space_group": "P6/mmm", "property": "plasma frequency and Fermi velocity", "method": {"name": "r²SCAN", "program": "The DFT code and BoltzTraP2 26.3.1", "known_error": "In our tests on 28 metals, its plasma frequencies missed the measured ones by 13% in the median and were mostly too high, most of all in the magnets Fe and FeSn, at 1.7 and 2.6 times the measured."}, "notes": ["BoltzTraP2 interpolated the bands from 231 irreducible k-points. The sums over the Fermi surface are at 300 K, without spin–orbit coupling. The plasma frequency is Drude's, unscreened. All electrons are taken to have one mean free path λ, which isn't calculated. Correlations that make electrons heavier are left out."], "structure": {"cell": {"a": 4.95, "c": 3.117}, "sites": [["Y", "1a", 0, 0, 0], ["Ni", "3g", 0.5, 0, 0.5], ["B", "2c", "1/3", "2/3", 0]], "relaxed_in": "r²SCAN", "starting_structure": "a calculated one from the Alexandria database"}, "values": {"plasma_frequency_eV": 5.19, "rms_fermi_velocity_1e5_m_per_s": 4.15, "resistivity_times_mean_free_path_1e-16_ohm_m2": 9.07, "lowest_plasma_frequency_eV": 4.5, "highest_plasma_frequency_eV": 6.35, "resistivity_times_mean_free_path_along_best_axis_1e-16_ohm_m2": 7.67, "resistivity_times_mean_free_path_along_worst_axis_1e-16_ohm_m2": 9.99}, "ground_state": {"method": "r²SCAN", "program": "dft", "energy_above_hull_meV_per_atom": 73, "magnetic_order": "none"}, "notes_on_the_results": {"notes": ["The plasma frequency is 4.50 eV in the ab plane and 6.35 along c, with a root mean square of 5.19. On their own k-mesh, these sums have 0.66 states per eV and atom at the Fermi level.", "The resistivity times λ is 9.99 × 10⁻¹⁶ Ω m² in the ab plane and 7.67 along c, with a harmonic mean of 9.07."]}, "run_times": {"this_property": ["r²SCAN single point with band energies, 3 runs (6 atoms, 832 k-points): from 7 s (bands at 112 k-points) to 9 s (bands at 320 k-points) on 4 vCPUs (AMD EPYC), summing to 24 s.", "BoltzTraP2, band interpolation and Boltzmann transport, 2 runs (6 atoms, 4 bands): 10 s (231 irreducible k-points) and 12 s (112 irreducible k-points) on 4 vCPUs (AMD EPYC).", "Together these used 3.1 vCPU-minutes."]}}